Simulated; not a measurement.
{"formula": "Sr6BiAl(BO3)6", "space_group": "R-3", "property": "elastic stiffness", "method": {"name": "r²SCAN, from the stresses under strains of about 1% with the atoms relaxed, at 0 K", "program": "dft", "known_error": "In our tests of r²SCAN on semiconductors and insulators without moments, the bulk modulus was typically 6% from the measured one (167 crystals), and the shear modulus 4%, mostly too high (57)."}, "notes": ["The constants are the independent ones, in Voigt's notation, with x along a and y in the plane of a and b.", "The first three moduli are a polycrystal's, as Hill's means of Reuss's and Voigt's bounds, and they give the sound speeds and the Debye temperature. The hydrostatic bulk modulus is a single crystal's, in the limit of zero pressure. The minimum conductivity is Cahill's estimate of what vibrations alone would carry in the same solid fully disordered, at high temperature, and isn't the crystal's.", "An elastically stable crystal can still have unstable vibrations.", "The values leave out spin–orbit coupling.", "The remaining notes are on the crystal's structure and ground state.", "With spin–orbit coupling a gap in r²SCAN is usually too narrow, so it needn't be nearer the real one than the gap without."], "values": {"bulk_modulus_GPa": 89.3, "shear_modulus_GPa": 45.8, "young_modulus_GPa": 117, "poisson_ratio": 0.28, "elastically_stable": true, "elastic_constants_GPa": {"C11": 138, "C12": 47.3, "C13": 63.7, "C33": 196, "C44": 43.9, "C14": -0.8, "C15": 5.6}, "density_g_per_cm3": 4.68, "hydrostatic_bulk_modulus_GPa": 87.4, "bulk_modulus_bounds_GPa": [87.4, 91.3], "shear_modulus_bounds_GPa": [45.2, 46.4], "universal_anisotropy_index": 0.18, "bulk_over_shear_modulus": 1.95, "young_moduli_along_x_y_z_GPa": [110, 110, 152], "linear_compressibilities_along_x_y_z_per_TPa": [4.7, 4.7, 2.05], "longitudinal_sound_speed_km_per_s": 5.67, "transverse_sound_speed_km_per_s": 3.13, "mean_sound_speed_km_per_s": 3.49, "debye_temperature_K": 449, "minimum_lattice_thermal_conductivity_W_per_m_K": 1.2}, "structure": {"cell": {"a": 12.234, "c": 9.146}, "sites": [["Sr", "18f", 0.0419, 0.472, 0.3039], ["Bi", "3a", 0, 0, 0], ["Al", "3b", 0, 0, 0.5], ["B", "18f", 0.0572, 0.1914, 0.2471], ["O", "18f", 0.0073, 0.2619, 0.1965], ["O", "18f", 0.0322, 0.866, 0.1572], ["O", "18f", 0.0386, 0.1485, 0.3896]], "relaxed_in": "r²SCAN", "starting_structure": "a calculated one from the Materials Cloud three-dimensional crystals database, as copied in the data set Massive Atomic Diversity"}, "ground_state": {"method": "r²SCAN", "program": "dft", "energy_above_hull_meV_per_atom": 0, "magnetic_order": "none"}, "notes_on_the_results": {"notes": ["The remaining notes are on the crystal's structure and ground state.", "Without spin–orbit coupling, a wide gap in r²SCAN of an oxide of Bi is typically within about 10% of the measured edge of absorption."]}, "run_times": {"this_property": ["r²SCAN relaxation in a fixed cell for the elastic constants, 5 runs (32 atoms, 4×4×4 k-mesh): from 16 s (3 steps) to 54 s (5 steps) on 16 vCPUs (AMD EPYC), summing to 3.0 min."]}}